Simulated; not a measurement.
{"formula": "K4MnO4", "space_group": "P-1", "property": "magnetic ordering temperature, exchange couplings and magnons", "method": {"name": "r²SCAN+U (U = 1.7 eV on Mn) fit to collinear orders' energies, with a classical Monte Carlo", "program": "The DFT code and UppASD 6.0.2", "known_error": "On oxides and fluorides with a U it was mostly too low, and came within a quarter of the measured ordering temperature for 7 of 9 in our first test but only 1 of 11 in a second, where it gave 0.1 to 2 times the measured one, and it was far too high for a ferromagnetic iodide."}, "notes": ["These values belong to the calculated collinear order, which may well not be the real one, and another order would have others.", "The couplings are from the energies of collinear orders, with the relaxed crystal held. 23 runs were made, in cells of up to 36 atoms. The k-meshes have 16 to 32 points.", "The model leaves out anisotropy, which can hold a collinear order against a small gain.", "The Curie–Weiss temperature is much rougher than an ordering temperature, and can have the wrong sign where couplings compete.", "A coupling's neighbours are the number of such pairs that an atom of its first site has, on average.", "With the same couplings, quantum spins S would have mean-field and Curie–Weiss temperatures (S + 1)/S times as large as these classical ones.", "With a U the couplings and magnons may still be too strong. Classical spins order too low, which can hide that in the temperature.", "The remaining notes are on the crystal's structure and ground state.", "In our tests on oxides, the gap in r²SCAN with a U missed measured ones by 0.5 eV on average, and was about as often too wide as too narrow.", "r²SCAN+U can choose the wrong magnetic order, or give one to a crystal that really has none."], "caution": "The crystal's structure or ground state is in some doubt; see the notes after the results.", "structure": {"cell": {"a": 6.235, "b": 6.423, "c": 9.388, "alpha": 78.28, "beta": 71.43, "gamma": 67.14}, "sites": [["K", "2i", 0.0091, 0.2797, 0.4386], ["K", "2i", 0.0839, 0.7552, 0.156], ["K", "2i", 0.2675, 0.2466, 0.0353], ["K", "2i", 0.4666, 0.2204, 0.6241], ["Mn", "2i", 0.3435, 0.7326, 0.7515], ["O", "2i", 0.1755, 0.5432, 0.8069], ["O", "2i", 0.1999, 0.96, 0.6304], ["O", "2i", 0.3282, 0.9029, 0.8883], ["O", "2i", 0.3673, 0.4561, 0.3434]], "relaxed_in": "r²SCAN+U (U = 1.7 eV on Mn)", "starting_structure": "a calculated one from the Materials Project"}, "values": {"curie_temperature_K": null, "mean_field_temperature_K": null, "curie_weiss_temperature_K": 2.9, "model_keeps_the_order": false, "magnon_bandwidth_meV": null, "mean_spins_with_what_they_induce_μB": {"Mn": 3.0}, "chief_couplings": [{"pair": "Mn–Mn", "distance_Å": 5.49, "neighbours": 1, "J_meV": 0.07}, {"pair": "Mn–Mn", "distance_Å": 5.51, "neighbours": 1, "J_meV": 0.11}, {"pair": "Mn–Mn", "distance_Å": 5.54, "neighbours": 1, "J_meV": -0.03}, {"pair": "Mn–Mn", "distance_Å": 5.85, "neighbours": 1, "J_meV": 0.14}, {"pair": "Mn–Mn", "distance_Å": 6.23, "neighbours": 2, "J_meV": 0.11}, {"pair": "Mn–Mn", "distance_Å": 6.37, "neighbours": 1, "J_meV": 0.02}, {"pair": "Mn–Mn", "distance_Å": 6.42, "neighbours": 2, "J_meV": -0.23}, {"pair": "Mn–Mn", "distance_Å": 6.88, "neighbours": 1, "J_meV": 0.3}, {"pair": "Mn–Mn", "distance_Å": 7.0, "neighbours": 2, "J_meV": 0.13}, {"pair": "Mn–Mn", "distance_Å": 7.41, "neighbours": 1, "J_meV": 0.09}, {"pair": "Mn–Mn", "distance_Å": 7.77, "neighbours": 1, "J_meV": 0.03}]}, "ground_state": {"method": "r²SCAN+U", "program": "dft", "energy_above_hull_meV_per_atom": 0, "magnetic_order": "ferromagnetic", "kind_of_order_is_decided_in_this_method": false}, "notes_on_the_results": {"notes": ["They are fitted to E = −Σ J e·e over pairs of unit vectors, so a positive J favours parallel spins. There are 12 couplings, out to 9.4 Å, which take in those of longer bonds. Of the couplings, 1 is too small to tell from none, and taken as none. The fit has no separate term for 2 bonds within that reach, the shortest at 8.84 Å, so their couplings are either missing or taken in by others. The fit misses the energies by 0.00 meV per spin, where those energies span 1.1 meV per spin. One of the orders lies 0.13 meV per spin below the calculated order.", "All of one atom's couplings add up to: Mn +0.76 meV.", "Cooled in UppASD, the model ends in a spiral with a period of about 15 Å, 0.17 meV per spin below this order. That gain is 30.6% of the cooled state's energy. In that state the Mn–Mn pairs at 6.23 Å that are parallel in this order have a mean cosine of 0.00, and the Mn–Mn pairs at 6.42 Å that are parallel in this order have a mean cosine of −0.71.", "In a classical Monte Carlo (UppASD) the cooled state orders at 2.5 K, against 4.2 K in mean field. Since that state isn't the collinear order that was calculated, neither of its temperatures is given as a value.", "The remaining notes are on the crystal's structure and ground state.", "The magnetic order is undecided, since the lowest states are too close to rank with confidence.", "The gap depends on the order: in r²SCAN+U and on the same k-points, another state, with opposed spins and no net moment, has a gap that is 0.14 eV wider."]}, "run_times": {"this_property": ["r²SCAN+U single point, 23 runs (spin-polarised): from 6 s (18 atoms, 32 k-points) to 37 s (36 atoms, 18 k-points) on 16 vCPUs, summing to 7.3 min.", "UppASD, classical Heisenberg Monte Carlo temperature scan with the model's ground state (2 spins and 14 couplings per cell, supercells of some thousands of spins): 63 s on 16 vCPUs (AMD EPYC).", "Together these used 2.2 vCPU-hours."]}}